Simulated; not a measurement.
{"fragment": "RhF3", "formula": "RhF3", "face": "MnP-type RhSi(011)", "about": "Part of a network of reactions for the thermal atomic layer deposition of RhSi on itself. The slab was cut from the crystal at rev-vdW-DF2's lattice (a = 5.570, b = 3.107, c = 6.393 Å), and is 7.0 Å thick, with its lowest 50% of atoms held and Si outermost. In rev-vdW-DF2 it had the lowest surface energy of 38 endings of 9 low-index faces that aren't polar, each in its smallest cell, at chemical potentials midway between those of the film's equilibria with its two neighbouring solids. In rev-vdW-DF2's tests of this slab with Cl, CO and an adatom, a finer k-mesh than the energies' moved an energy of adsorption by up to 0.02 eV (1.2%), and more held layers by 0.05 eV (3.8%), where the percentages are of those energies' mean size. The film is taken to be this form of the crystal, though it may grow in another, or be amorphous.", "method": "Plane-wave PAW DFT. rev-vdW-DF2 made the structures and vibrations, from starts that learned potentials proposed, and r²SCAN+rVV10, optB88-vdW and RPBE are single points on those structures. optB88-vdW is close kin to rev-vdW-DF2, so their agreement shows little, and RPBE has no dispersion, so it binds large fragments too weakly. A star marks what is adsorbed. Each fragment is alone in its cell on a clean face, where a film that grows is crowded and rough. Energies are electronic, with no zero-point energy unless they say so. The slab is Rh48Si48, with its lowest 48 atoms held, in a cell of 1.58 nm² by 25 Å, with a dipole correction. Its k-mesh is 2×2 shifted for structures and 2×2 shifted for energies, which are extrapolated from a Gaussian smearing of 0.2 eV. Each energy had a search for lower electronic states. rev-vdW-DF2's also tested for a magnet, and the other methods have spin only where it found one. Free molecules and solids were relaxed in rev-vdW-DF2 too, in cells and meshes of their own, and each method has one cutoff for them and the slab. Atoms count as bonded within 1.22 times the sum of their covalent radii plus 0.1 Å, and hollows of different stacking aren't told apart. Wavenumbers are with the slab held still, so by the reduced mass the stretch of a bond to one of its atoms is too low, by up to about half where that atom is much the lighter.", "search": "The learned potential PET-MAD relaxed 112 starts, which were made by docking it at random sites. It then tried 64 changes to the lowest. Another learned potential relaxed 144 more starts. DFT relaxed 3 of the proposed structures.", "known_errors": ["Against 9 binding energies of H, O and small molecules on Ru, Rh and Ir, derived from measurements, the mean absolute error was 0.33 eV (29% of the mean size) in rev-vdW-DF2, 0.49 (43%) in r²SCAN+rVV10, 0.33 (29%) in optB88-vdW and 0.29 (25%) in RPBE. In rev-vdW-DF2, all of them were too strong. RPBE's error is mostly that of NH₃ and two alkanes, which it binds too weakly or not at all. In rev-vdW-DF2, 7 differences between them of over 0.2 eV (0.61 on average) were 25% off, and 100% had the right sign. So rev-vdW-DF2 missed our pass mark (0.2 eV and 25%, with differences under 50% off and 85% right in sign). Trends between faces are barely tested. No measured case had a halogen, a precursor or a large ligand, or was on Mo or a compound.", "In all 26 whole reactions that were checked against tabulated enthalpies (of metal halides, carbonyls and RuO₄), all four methods put the way from the gaseous precursor to the film too far uphill, by a mean 1.6 to 1.9 eV a molecule (47% to 57% of the mean size). Their spread doesn't show this error, and how it's shared among the steps is unknown.", "A random 75 early fragments were searched again, about three times as hard and from another seed. In rev-vdW-DF2 that found a state over 0.1 eV lower (3% of a mean formation energy) in 6 of them, by at most 0.8 eV. The larger ones among them had had about 50 to 65 starts on PET-MAD, where later ones have 112."], "first_starts_that_became_something_else_on_PET-MAD": {"RhF2* + F*": 38, "RhF* + 2 F*": 24, "Rh* + 3 F*": 22}, "adsorption_energy_eV": {"reaction": "RhF3(g) → RhF3*", "unpaired_electrons_in_the_gas": 2, "rev-vdW-DF2": -5.2, "r²SCAN+rVV10": -5.48, "optB88-vdW": -5.22, "RPBE": -4.27, "range": "1.21 eV, 24% of their mean size (0.28 eV without RPBE)", "signs": "agree"}, "formation_energy_eV": {"reaction": "Rh(solid) + 3 HF(g) → RhF3* + 1.5 H2(g)", "rev-vdW-DF2": -0.37, "r²SCAN+rVV10": -0.76, "optB88-vdW": -0.66, "RPBE": -0.04, "range": "0.72 eV, 157% of their mean size (0.39 eV without RPBE)", "signs": "agree"}, "desorption": {"about": "Whole, by detailed balance with an ideal gas, assuming that every collision sticks with no barrier, on 15 sites a nm². It may react sooner. The adsorbate's atoms vibrate harmonically on a rigid slab, with imaginary modes and those under 50 cm⁻¹ raised to that, which understates the entropy of what is loosely bound.", "°C": [200, 300, 400], "rev-vdW-DF2_zero_point_change_on_adsorbing_eV": 0.04, "free_energy_of_adsorption_at_10_Pa_eV": {"rev-vdW-DF2": [-3.78, -3.5, -3.22], "r²SCAN+rVV10": [-4.07, -3.78, -3.51], "optB88-vdW": [-3.8, -3.52, -3.24], "RPBE": [-2.86, -2.58, -2.3]}, "log10_rate_constant_per_s": {"rev-vdW-DF2": [-36.5, -27.0, -20.4], "r²SCAN+rVV10": [-39.5, -29.5, -22.5], "optB88-vdW": [-36.7, -27.2, -20.6], "RPBE": [-26.6, -18.9, -13.5], "range": [12.9, 10.6, 9.0], "range_without_RPBE": [3.0, 2.5, 2.1]}}, "in_rev-vdW-DF2": {"bonded": "Rh to 2 Rh and 2 Si; F to 1 Si (×2)", "bonds_to_the_slab_Å": {"Rh1–Si(s)": [2.49, 2.5], "Rh1–Rh(s)": [2.79, 2.83], "F3–Si(s)": [1.72], "F4–Si(s)": [1.71]}, "own_bonds_Å": {"Rh1–F2": 1.88, "Rh1–F3": 2.11, "Rh1–F4": 2.12}, "bader_charge_e": -1.55, "bader_charges_e": {"Rh1": 0.56, "F2": -0.55, "F3": -0.78, "F4": -0.78}, "work_function_eV": {"clean": 4.84, "with_it": 5.67}, "d_band_centre_of_the_bonded_atoms_when_clean_eV": -2.06, "largest_move_of_a_slab_atom_Å": 0.21, "wavenumbers_cm-1": "45 67 103 114 167 172 177 285 347 489 509 592", "poses_and_their_eV_above_it_on_the_structures_mesh": [["Rh to 2 Rh and 2 Si; F to 1 Si (×2)", 0.0], ["Rh to 1 Rh and 1 Si; F to 1 Rh (×2); F to 1 Si", 0.65]], "structure_Å": "Rh1 0.00 0.00 1.81; F2 -0.07 0.08 3.69; F3 -1.66 -1.31 1.85; F4 1.72 1.24 1.85; Rh(s) -0.86 0.84 -0.75; Rh(s) 1.09 -1.08 -0.52; Si(s) 1.40 1.26 0.17; Si(s) -1.22 -1.43 0.19"}, "run_times": ["a search for a fragment's poses with the learned potential PET-MAD (100 atoms): 602 s on 16 vCPUs (AMD EPYC).", "relaxations with a learned potential, and not DFT (100 atoms): 27 s on one shared H100.", "rev-vdW-DF2 relaxation of a slab, 4 runs (96 to 100 atoms): 34 to 324 s each on 16 vCPUs (AMD EPYC, Intel Xeon).", "rev-vdW-DF2 single point on a slab, with a search for lower electronic states, 3 runs (96 to 100 atoms): 30 to 757 s each on 16 vCPUs (AMD EPYC, Intel Xeon).", "r²SCAN+rVV10 single point on a slab, with a search for lower electronic states, 2 runs (96 to 100 atoms): 138 to 166 s each on 16 vCPUs (AMD EPYC).", "optB88-vdW single point on a slab, with a search for lower electronic states, 2 runs (96 to 100 atoms): 26 to 34 s each on 16 vCPUs (AMD EPYC).", "RPBE single point on a slab, with a search for lower electronic states, 2 runs (96 to 100 atoms): 19 to 38 s each on 16 vCPUs (AMD EPYC).", "rev-vdW-DF2 force constants of an adsorbate by finite differences in the DFT code (100 atoms): 767 s on 16 vCPUs (AMD EPYC)."]}